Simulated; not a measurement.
{"material": "I4/mmm TiGa₃(001) on P4/mmm BaNb₇O₉(001)", "family": "joints between two conductors", "design": {"substrate": "BaNb7O9", "film": "TiGa3", "fit": 1}, "method": "One abrupt interface between two stoichiometric slabs in vacuum, at 0 K, with the film strained to the substrate. Indices are on the axes of each space group's standard setting. Each crystal was relaxed beforehand in r²SCAN+rVV10 in VASP. The learned potential PET-MAD ranked its faces and endings, and with D3 chose the arrangement, and but for magnetic metals and some other magnets set the film's thinning and inner displacements and each slab's far face, which DFT holds as they are. r²SCAN+rVV10 in our DFT code (PAW, 480 eV, dipole correction) relaxed up to 6 Å on each side of the interface, and the same atoms of each slab alone, for up to three pairs of endings. The values are those of the pair with the highest work of separation less the cost of its two cuts, which is the potential's less what the bare slabs gain in DFT.", "check_against_measurements": {"summary": "The works were compared with published values for 30 pairs. The 6 pairs of solid elements, whose values rest on estimated surface energies, were 0.27 J/m² off (root mean square), but the 24 of a metal on a carbide, nitride or boride, mostly measured as liquid drops and then raised by 28% (the median by which the solid metals' calculated surface energies exceed their liquids' measured surface tensions), were 1.3 J/m² too high on average, and their differences hardly beat predicting none (1.15 against 1.26 J/m²). The work functions of 41 faces, nearly all of elements, were 0.31 eV off, and 0.11 eV too low on average. Works between other compounds, and the distance, are unchecked. About a fifth of the library was added after this comparison: most of its magnets, ordered alloys and semimetals, every crystal of over 24 atoms, and those with Pr, Nd or a noble gas.", "properties": {"work of separation": {"bar": "missed, with an error in a change of 1.18 J/m², against a bar of 0.45 and 1.44 for predicting no change", "least_change_taken_as_resolved": "1.45 J/m²"}, "contact potential": {"bar": "missed, with an error in a change of 0.41 eV, against a bar of 0.30 and 0.82 for predicting no change", "least_change_taken_as_resolved": "0.45 eV"}}}, "warnings": ["Nothing tests how far the two crystals would react in time, or whether this interface could be grown. Other faces, endings or oxygen contents can give very different values."], "substrate": {"formula": "BaNb7O9", "space_group": "P4/mmm", "lattice_lengths_A": [4.191, 4.191, 12.408], "face": "(001)", "cells_in_the_ending": 1, "outer_planes_before_relaxing": "NbO₂, Nb₂O at 2.1 Å", "on_the_relaxed_bare_face": "each element's outermost atom lies at a depth of 0.0 Å for O, 0.1 Å for Nb and 10.2 Å for Ba", "bare_work_function_eV": 3.02}, "film": {"formula": "TiGa3", "space_group": "I4/mmm", "lattice_lengths_A": [3.751, 3.751, 8.709], "face": "(001)", "cells_in_the_ending": 1, "outer_planes_before_relaxing": "TiGa, Ga₂ at 2.2 Å", "on_the_relaxed_bare_face": "each element's outermost atom lies at a depth of 0.0 Å for Ga and 0.3 Å for Ti", "note": "The lattice lengths are the unstrained crystal's, and the bare levels the strained film's.", "bare_work_function_eV": 4.34}, "fit": "5 cells of TiGa₃(001) on 4 of BaNb₇O₉(001), with [2-10] along [100], in 70.3 Å² and 128 atoms; the film is strained by −0.1% and −0.1% in the plane and +0.2% along its normal", "values": {"work_of_separation_J_per_m2": 1.57, "shortest_distance_across_A": 2.14, "contact_potential_eV": 1.32}, "standard_errors": {}, "definitions": {"work_of_separation_J_per_m2": "The energy to part the interface into two relaxed slabs, with the film still strained.", "shortest_distance_across_A": "The shortest distance between an atom of the substrate and one of the film.", "contact_potential_eV": "The film's work function less the substrate's, on the bare faces that join."}, "search": ["the learned potential PET-MAD, with D3's dispersion, relaxed 32 placings of 4 pairs of endings, and has a work of separation of 1.82 J/m² for this one", "BaNb₇O₉ ends, before relaxing and in one cell of its face, in NbO₂, Nb₂O at 2.1 Å", "TiGa₃ ends, before relaxing and in one cell of its face, in TiGa, Ga₂ at 2.2 Å"], "other_endings": ["in the same DFT with TiGa₃ ending in Ga₂, TiGa at 2.2 Å, which ranks 0.41 J/m² behind: contact potential +1.59 eV and work of separation 1.19 J/m², with a bare work function of 4.62 eV for TiGa₃ and Ga–Nb nearest across (its joined cell's furthest atom, of Nb, moved 0.54 Å)", "in the same DFT with BaNb₇O₉ ending in BaO, NbO₂ at 2.0 Å and TiGa₃ ending in Ga₂, TiGa at 2.2 Å, which ranks 0.69 J/m² behind: contact potential +3.41 eV and work of separation 0.93 J/m², with a bare work function of 1.21 eV for BaNb₇O₉, a bare work function of 4.62 eV for TiGa₃ and Ga–Ba nearest across (its joined cell's furthest atom, of Ga, moved 0.17 Å)"], "bonding": "shortest distance across 2.14 Å (Ti–O, the film's atom first); contacts within 1.17 times their covalent radii and 0.7 Å of both atoms' shortest: Ti–O 5.7 per nm² at 2.14 Å, Ti–Nb 1.4 per nm² at 2.51 Å, Ga–Nb 7.1 per nm² at 2.64–2.93 Å", "structure": {"cell_A": [[8.382, 0.0, 0.0], [0.0, 8.382, 0.0], [0.0, 0.0, 38.4]], "symbols": "Ba O O O Nb Nb Nb O Nb O O O Nb Nb Nb O O Ba O O O Nb Nb Nb O Nb O O O Nb Nb Nb O O Ba O O O Nb Nb Nb O Nb O O O Nb Nb Nb O O Ba O O O Nb Nb Nb O Nb O O O Nb Nb Nb O O Ga Ga Ti Ga Ga Ga Ti Ga Ga Ga Ti Ga Ga Ga Ti Ga Ga Ga Ti Ga Ga Ga Ti Ga Ga Ga Ti Ga Ga Ga Ti Ga Ga Ga Ti Ga Ga Ga Ti Ga Ga Ga Ti Ga Ga Ga Ti Ga Ga Ga Ti Ga Ga Ga Ti Ga Ga Ga Ti Ga", "substrate_atoms": 68, "positions_from_the_learned_potential_A": [[0.0, 0.0, 7.53], [2.09, 2.1, 7.43], [8.38, 2.1, 9.36], [2.09, 0.0, 9.36], [2.1, 2.1, 9.47], [8.38, 2.09, 11.47], [2.1, 8.38, 11.47], [0.0, 8.38, 11.56], [2.1, 2.1, 13.54], [0.0, 2.1, 13.63], [2.09, 0.0, 13.63], [0.0, 0.01, 15.67], [8.31, 2.12, 15.78], [2.08, 8.3, 15.78], [2.1, 2.1, 18.11], [0.0, 2.35, 17.92], [1.85, 8.38, 17.92], [0.0, 4.19, 7.53], [2.09, 6.29, 7.43], [8.38, 6.29, 9.36], [2.09, 4.19, 9.36], [2.1, 6.29, 9.47], [8.38, 6.28, 11.47], [2.1, 4.19, 11.47], [0.0, 4.19, 11.56], [2.1, 6.29, 13.72], [0.0, 6.28, 13.58], [2.1, 4.19, 13.63], [0.01, 4.19, 15.68], [0.11, 6.28, 15.71], [2.13, 4.27, 15.78], [2.1, 6.29, 17.77], [8.37, 6.19, 17.7], [2.35, 4.2, 17.92], [4.19, 0.0, 7.53], [6.28, 2.1, 7.43], [4.19, 2.1, 9.36], [6.28, 0.0, 9.36], [6.29, 2.1, 9.47], [4.19, 2.09, 11.47], [6.29, 8.38, 11.47], [4.19, 8.38, 11.56], [6.29, 2.1, 13.72], [4.19, 2.09, 13.63], [6.29, 0.0, 13.58], [4.19, 8.38, 15.67], [4.27, 2.07, 15.78], [6.3, 0.1, 15.71], [6.3, 2.1, 17.76], [4.2, 1.85, 17.92], [6.4, 8.37, 17.7], [4.19, 4.19, 7.53], [6.28, 6.29, 7.43], [4.19, 6.29, 9.36], [6.28, 4.19, 9.36], [6.29, 6.29, 9.47], [4.19, 6.28, 11.47], [6.29, 4.19, 11.47], [4.19, 4.19, 11.56], [6.29, 6.29, 13.52], [4.19, 6.3, 13.58], [6.28, 4.19, 13.58], [4.2, 4.18, 15.68], [4.09, 6.3, 15.71], [6.28, 4.09, 15.71], [6.3, 6.29, 18.08], [4.21, 6.39, 17.71], [6.19, 4.21, 17.7], [6.29, 2.1, 30.97], [3.78, 2.94, 30.97], [4.61, 1.26, 28.73], [5.46, 3.77, 28.84], [3.78, 2.93, 26.63], [6.29, 2.1, 26.63], [5.45, 3.77, 24.47], [4.62, 1.26, 24.49], [6.29, 2.09, 22.24], [3.85, 2.98, 22.32], [6.3, 6.29, 20.49], [5.51, 3.88, 19.95], [7.97, 7.13, 30.97], [5.45, 7.97, 30.97], [6.29, 6.29, 28.73], [7.13, 0.42, 28.84], [5.46, 7.96, 26.63], [7.97, 7.12, 26.63], [7.14, 0.43, 24.47], [6.29, 6.29, 24.46], [8.04, 7.1, 22.34], [5.48, 8.03, 22.34], [8.06, 2.8, 20.04], [7.08, 0.31, 19.95], [2.94, 0.42, 30.97], [0.42, 1.26, 30.97], [1.26, 7.96, 28.73], [2.1, 2.1, 28.84], [0.43, 1.26, 26.63], [2.94, 0.42, 26.63], [2.1, 2.09, 24.46], [1.26, 7.96, 24.49], [2.98, 0.34, 22.32], [0.35, 1.21, 22.32], [2.81, 4.51, 20.03], [2.11, 2.09, 20.65], [4.62, 5.45, 30.97], [2.1, 6.29, 30.97], [2.94, 4.61, 28.73], [3.78, 7.13, 28.84], [2.1, 6.29, 26.63], [4.62, 5.45, 26.63], [3.77, 7.13, 24.47], [2.94, 4.62, 24.49], [4.55, 5.47, 22.33], [2.11, 6.28, 22.24], [4.53, 1.39, 20.03], [3.9, 7.07, 19.93], [1.26, 3.78, 30.97], [7.13, 4.62, 30.97], [7.97, 2.93, 28.73], [0.43, 5.45, 28.84], [7.13, 4.61, 26.63], [1.26, 3.77, 26.63], [0.43, 5.44, 24.47], [7.96, 2.93, 24.49], [1.22, 3.83, 22.32], [7.11, 4.54, 22.34], [1.4, 8.05, 20.03], [0.33, 5.5, 19.98]], "relaxed_positions_A": [[0.0, 0.0, 7.53], [2.09, 2.1, 7.43], [8.38, 2.1, 9.36], [2.09, 0.0, 9.36], [2.1, 2.1, 9.47], [8.38, 2.09, 11.47], [2.1, 8.38, 11.47], [0.0, 8.38, 11.56], [2.1, 2.09, 13.62], [0.0, 2.1, 13.63], [2.08, 0.0, 13.63], [-0.0, 0.01, 15.66], [8.39, 2.13, 15.79], [2.06, 8.39, 15.79], [2.1, 2.09, 17.96], [-0.01, 2.36, 17.9], [1.83, 8.37, 17.9], [0.0, 4.19, 7.53], [2.09, 6.29, 7.43], [8.38, 6.29, 9.36], [2.09, 4.19, 9.36], [2.1, 6.29, 9.47], [8.38, 6.28, 11.47], [2.1, 4.19, 11.47], [0.0, 4.19, 11.56], [2.1, 6.29, 13.66], [0.0, 6.28, 13.56], [2.11, 4.19, 13.63], [0.02, 4.19, 15.66], [0.01, 6.28, 15.67], [2.13, 4.18, 15.79], [2.1, 6.28, 17.77], [8.37, 6.17, 17.65], [2.37, 4.2, 17.9], [4.19, 0.0, 7.53], [6.28, 2.1, 7.43], [4.19, 2.1, 9.36], [6.28, 0.0, 9.36], [6.29, 2.1, 9.47], [4.19, 2.09, 11.47], [6.29, 8.38, 11.47], [4.19, 8.38, 11.56], [6.29, 2.09, 13.66], [4.19, 2.08, 13.63], [6.3, 0.0, 13.56], [4.18, 8.38, 15.66], [4.18, 2.06, 15.79], [6.29, 0.01, 15.67], [6.29, 2.09, 17.77], [4.2, 1.82, 17.9], [6.4, 8.37, 17.65], [4.19, 4.19, 7.53], [6.28, 6.29, 7.43], [4.19, 6.29, 9.36], [6.28, 4.19, 9.36], [6.29, 6.29, 9.47], [4.19, 6.28, 11.47], [6.29, 4.19, 11.47], [4.19, 4.19, 11.56], [6.29, 6.29, 13.63], [4.19, 6.3, 13.56], [6.28, 4.19, 13.56], [4.2, 4.17, 15.66], [4.18, 6.29, 15.67], [6.28, 4.18, 15.67], [6.29, 6.29, 17.96], [4.2, 6.4, 17.65], [6.18, 4.2, 17.65], [6.29, 2.1, 31.03], [3.77, 2.94, 31.02], [4.61, 1.25, 28.78], [5.45, 3.77, 28.89], [3.77, 2.93, 26.68], [6.29, 2.09, 26.68], [5.44, 3.76, 24.49], [4.62, 1.25, 24.51], [6.29, 2.09, 22.23], [3.82, 2.97, 22.35], [6.29, 6.28, 20.47], [5.51, 3.88, 19.96], [7.96, 7.13, 31.03], [5.45, 7.97, 31.02], [6.29, 6.28, 28.78], [7.13, 0.42, 28.89], [5.45, 7.96, 26.68], [7.96, 7.12, 26.68], [7.13, 0.43, 24.49], [6.29, 6.28, 24.54], [8.0, 7.09, 22.36], [5.48, 8.0, 22.36], [8.05, 2.78, 19.97], [7.07, 0.3, 19.96], [2.94, 0.42, 31.03], [0.42, 1.26, 31.02], [1.26, 7.96, 28.78], [2.1, 2.09, 28.89], [0.42, 1.26, 26.68], [2.93, 0.42, 26.68], [2.1, 2.09, 24.5], [1.26, 7.95, 24.51], [2.98, 0.37, 22.35], [0.37, 1.22, 22.35], [2.78, 4.52, 19.97], [2.1, 2.09, 20.61], [4.61, 5.45, 31.03], [2.1, 6.29, 31.02], [2.93, 4.61, 28.78], [3.77, 7.12, 28.89], [2.1, 6.29, 26.68], [4.61, 5.45, 26.68], [3.76, 7.13, 24.49], [2.94, 4.62, 24.51], [4.58, 5.48, 22.36], [2.1, 6.28, 22.23], [4.53, 1.41, 19.97], [3.89, 7.06, 19.95], [1.26, 3.77, 31.03], [7.12, 4.62, 31.02], [7.96, 2.93, 28.78], [0.42, 5.45, 28.89], [7.13, 4.61, 26.68], [1.26, 3.77, 26.68], [0.43, 5.44, 24.49], [7.96, 2.93, 24.51], [1.22, 3.82, 22.35], [7.1, 4.57, 22.36], [1.41, 8.05, 19.97], [0.31, 5.51, 19.96]], "largest_force_eV_per_A": 0.067}, "run_times": ["structure search with the learned potential PET-MAD and D3 (128 atoms): 197 s on 16 vCPUs (AMD EPYC).", "r²SCAN+rVV10 relaxation of a slab in our DFT code, 7 runs (60 to 128 atoms): 45 to 439 s each on 16 vCPUs (AMD EPYC).", "r²SCAN+rVV10 single point of a slab in our DFT code, 7 runs (60 to 128 atoms): 44 to 375 s each on 16 vCPUs (AMD EPYC, Intel Xeon)."]}